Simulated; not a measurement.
{"formula": "Ho2CF2", "space_group": "P-3m1", "property": "dielectric response", "method": {"name": "r²SCAN perturbation theory, at 0 K", "program": "our DFT code", "known_error": "In our tests against measurements, in r²SCAN, electronic permittivities of main-group and closed-shell compounds were typically 4% too high (65 crystals), and static ones from 20 to 40 were 16% off (20, mostly measured at room temperature), but no tested crystal had 4f in the core without being an oxide."}, "notes": ["In our tests on crystals that have gaps under 1.5 eV and no Pb or Bi, the electronic permittivity was up to 40% off.", "The indices and the reflectance, at normal incidence, hold well below the gap and above the vibrations, and the polarisability is by Clausius and Mossotti's relation. A single permittivity is a mean over directions, and the single index and the reflectance follow from the mean electronic permittivity. The principal indices are listed lowest first, and the birefringence is their spread.", "Tensors have x along a and y in the plane of a and b, and a Born tensor is that of the atom at its site's listed position, with a row for each direction of the field.", "The listed frequencies are harmonic, at Γ and transverse, with each degenerate set given once. Stability away from Γ wasn't calculated.", "The remaining notes are on the crystal's structure and ground state.", "Ho is calculated as trivalent, with its 4f electrons held in the core, so their moment and levels are left out. Its PAW file is pslibrary's, regenerated with an added f projector that was set by agreement with VASP.", "The gap in r²SCAN is typically 20 to 30% too narrow, by our tests."], "values": {"static_permittivity": 26.1, "electronic_permittivity": 6.15, "ionic_permittivity": 19.9, "refractive_index": 2.48, "principal_refractive_indices": [2.051, 2.668, 2.668], "birefringence": 0.618, "reflectance_below_the_gap": 0.181, "electronic_polarisability_Å3_per_formula_unit": 10.8, "static_permittivity_tensor": [[31.2, 0, 0], [0, 31.2, 0], [0, 0, 15.8]], "electronic_permittivity_tensor": [[7.12, 0, 0], [0, 7.12, 0], [0, 0, 4.21]], "born_charges_e": [{"site": "Ho", "mean": 3.67, "tensor": [[4.0, 0, 0], [0, 4.0, 0], [0, 0, 3.01]]}, {"site": "C", "mean": -3.76, "tensor": [[-4.69, 0, 0], [0, -4.69, 0], [0, 0, -1.88]]}, {"site": "F", "mean": -1.79, "tensor": [[-1.65, 0, 0], [0, -1.65, 0], [0, 0, -2.07]]}], "infrared_active_frequencies_cm-1": [205, 207, 377, 562], "permittivity_that_each_adds": [12.2, 3.76, 3.85, 0.11], "other_optical_frequencies_cm-1": [104, 197, 336, 366], "highest_polar_longitudinal_frequency_cm-1": 596}, "structure": {"cell": {"a": 3.633, "c": 6.25}, "sites": [["Ho", "2d", "1/3", "2/3", 0.2144], ["C", "1a", 0, 0, 0], ["F", "2d", "1/3", "2/3", 0.6125]], "relaxed_in": "r²SCAN", "starting_structure": "a calculated one from the Materials Project"}, "ground_state": {"method": "r²SCAN", "program": "our DFT code", "energy_above_hull_meV_per_atom": 0, "magnetic_order_without_4f_moments": "none"}, "notes_on_the_results": {"notes": ["Of the 19.9 that the ions add to the mean permittivity, 12.2 comes from the vibration at 205 cm⁻¹ (kinetic energy 77% F, 13% Ho and 10% C), 3.85 from that at 377 cm⁻¹ (87% C and 13% F) and 3.76 from that at 207 cm⁻¹ (84% F and 12% Ho). The polar vibrations' mean frequency, weighted by what each adds and taken over inverse squares, is 222 cm⁻¹.", "The lowest optical vibration's kinetic energy is 99% Ho, and the highest one's 93% C.", "The structure's symmetry forbids piezoelectricity."]}, "run_times": {"this_property": ["Our DFT code, r²SCAN DFPT Γ-point phonons, permittivity and Born charges with their ground state (5 atoms, 243 k-points, 400-point k-mesh for the field's response in a reduced basis, 2,048-point k-mesh for the sum of the electric susceptibility): 2.5 min on 4 vCPUs (AMD EPYC)."]}}